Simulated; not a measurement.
{"property": "formation energy and charge levels of a defect in a 2D semiconductor or insulator", "host": "monolayer WSe₂ (2H) under 4% biaxial tension", "formula": "WSe2", "defect": "an adatom of Pd", "symbol": "Pd_ad", "series": ["Adatoms on monolayer WSe₂ under 4% biaxial tension, with what is put in changing", "Pd_ad in monolayer WSe₂, with the biaxial strain changing"], "method": "Plane-wave PAW DFT in our DFT code, on a free-standing monolayer that repeats only in its plane, with no symmetry and no vibrations. r²SCAN+rVV10 made 86 rough relaxations in a cell of 48 sites at one k-point, from different sites, remade bonds, random moves and net spins, and from the lowest neutral shapes among 120 relaxations in a learned potential. The search had no starts from the learned potential PET-MAD. In 3,051 other cases its starts gave a neutral form over 0.1 eV (4% of a typical gap) below the other first starts' in 1.0%, and such a form of another defect in 2.4%. That test covered only neutral states. r²SCAN+rVV10 relaxed the lowest few at each charge in the main cell of 108 sites at Γ, and HSE06, which has no dispersion here, relaxed the lowest few of those, and each charge's shape at the next. r²SCAN+rVV10 also tried HSE06's lowest. rev-vdW-DF2 relaxed only r²SCAN+rVV10's lowest, or failing that HSE06's. Each of these three functionals has its own lattice, which is strained and held. Forces were brought under 0.025 eV/Å. The charges from −2 to +2 were tried. The screened hybrid is a single point on HSE06's structure. It is r²SCAN with a share of exact exchange that follows the sheet's calculated screening, from 6% at short range to 100% at long range. Spin–orbit coupling is only in the values that name it, which are single points with any moment along the normal. Each listed charge's lowest state in the main cell was tested by our DFT code's search for lower electronic states. A charged cell is corrected to a lone defect by our own form of the dielectric-slab correction (after Komsa and others, Phys. Rev. X 4, 031044), with r²SCAN+rVV10's static polarisabilities and the far atoms' potentials.", "lab_check_and_known_error": "This kind missed its lab check for levels, sites and ionisation energies, and passed it for the type of doping. The levels were measured by tunnelling in Mo and W dichalcogenides on substrates, while these sheets are free, and are themselves uncertain by 0.1 to 0.35 eV. With spin–orbit shifts added, HSE06's one-electron levels missed 21 measured depths by 0.30 eV on average (14% of the gap, against a mark of 10%), mostly by being shallower, and ordered 87% of clearly different pairs rightly. Its charge transition levels missed 12 by 0.29 eV (15%), the screened hybrid's by 0.27 (14%), and both ordered only 55% rightly. HSE06 had the measured type of doping in 24 of 26 cases, and the site, shape or spin in 10 of 14, some of them measured on thicker crystals, and two hosts' ionisation energies missed by 3% on average. Before doubtful measurements were set aside those were 25 of 29, 10 of 15 and, for three hosts, 6%. No formation energy was checked against a measurement. In r²SCAN+rVV10, and mostly in Mo and W dichalcogenides, a cell about twice as large moved formation energies and levels by 0.02 eV on average (under 1% of the mean energy or gap), though a shallow carrier's can move by 0.2. In that functional VASP repeated 49 formation energies to 0.02 eV on average (0.7% of their mean size), and 99 levels to under 0.01 eV (0.3% of the gap). In 59 cases from across this kind, a search with three times the starts found an HSE06 state that was over 0.1 eV lower (4% of a typical gap) at 10 of 195 charges, by up to 0.85 eV, though at none in a Mo or W dichalcogenide.", "definitions": "A defect counts as named while its guests stay near their sites and no other atom leaves its own by most of a bond. Other defects of the same atoms, such as swaps, weren't searched in full. Charge transition levels are thermodynamic, between the lowest shapes and spins found at each charge, and include the weakly screened energy of charging a sheet in vacuum. Of the band gaps, only the screened hybrid's and G₀W₀'s have that energy too, so a level just beyond another method's edge (a negative depth) can be inside a free sheet's gap. The screened hybrid's depths can be a few tenths of an eV too large, as its gap is mostly wider than G₀W₀'s and lacks spin–orbit coupling. A substrate or a dielectric would narrow the gap, and make donors and acceptors shallower. A carrier spreads over the cell if its mean weight on the outer half of the atoms is over 60% of that on all. A charge that is only such a carrier isn't counted, and a method that doesn't hold a charge has no value for its levels. A defect that is positive at mid-gap acts as a donor, and one that is negative as an acceptor, while a neutral one may still be a deep trap. There two charges are given where a level lies within 0.1 eV, and a neutral defect's spread carrier counts as given up. The screening length is 2π times the in-plane polarisability. One-electron levels are Kohn–Sham eigenvalues above that method's valence band, aligned by the far atoms with no charge correction. They're among the ten bands on either side of the last filled one, less those that spread over the cell. Without spin or spin–orbit coupling each holds two electrons. HSE06's solid reservoirs have r²SCAN+rVV10's cells, which are scaled to its own minimum unless they hold layers, chains or molecules. In a limit that is rich in one of the host's elements, the monolayer sets the other's, and no further compound is considered. A method in which the monolayer is unstable against its elements has no such limits. Heights count from the bent sheet, and nearest atoms are in Å from the defect's middle, with z along the normal. Moments are Hirshfeld's. A small v is a vacancy.", "notes": ["HSE06 suits metals poorly, so its formation energies that rest on metallic Pd are less sure, though the levels don't rest on that. In HSE06, r²SCAN+rVV10 and rev-vdW-DF2 that metal has a cohesion of about 3.0, 4.4 and 4.0 eV an atom.", "In HSE06 the level to the charge +2 lies well inside the valence band, and isn't listed.", "At the charge -1, r²SCAN+rVV10 didn't hold a further electron at the defect.", "At the charge -2, r²SCAN+rVV10 didn't hold a further electron at the defect.", "In the screened hybrid the charge +1 is stable over less than 0.15 eV, which is within the method's error."], "host_values": {"lattice_constants_Å": {"HSE06": [3.419], "r²SCAN+rVV10": [3.431], "rev-vdW-DF2": [3.437]}, "bonds_in_HSE06_Å": {"W–Se": [2.55]}, "band_gap_eV": {"HSE06": 1.49, "screened hybrid": 1.95, "r²SCAN+rVV10": 1.12, "rev-vdW-DF2": 1.09, "r²SCAN+rVV10 with spin–orbit coupling": 0.96}, "valence_band_from_the_vacuum_eV": {"HSE06": -5.59, "screened hybrid": -5.85, "r²SCAN+rVV10": -5.4, "rev-vdW-DF2": -5.42, "r²SCAN+rVV10 with spin–orbit coupling": -5.26}, "static_screening_length_in_r²SCAN+rVV10_Å": 47.7, "formation_energy_eV_per_formula_unit": {"HSE06": -1.8, "r²SCAN+rVV10": -1.48, "rev-vdW-DF2": -1.35}}, "formation_energy_when_neutral_eV": {"from fcc Pd": {"HSE06": 1.33, "r²SCAN+rVV10": 1.88, "rev-vdW-DF2": 1.78}}, "energy_released_as_the_free_neutral_atom_joins_the_sheet_eV": {"HSE06": 1.62, "r²SCAN+rVV10": 2.54, "rev-vdW-DF2": 2.24}, "charge_with_the_Fermi_level_at_mid_gap": {"HSE06": "0", "screened hybrid": "0", "r²SCAN+rVV10": "0", "rev-vdW-DF2": "0"}, "charges_stable_within_the_gap": {"HSE06": [0], "screened hybrid": [1, 0]}, "charge_transition_levels": [{"transition": "(+1/0)", "from_the_vacuum_eV": {"HSE06": -5.71, "screened hybrid": -5.71, "r²SCAN+rVV10": -5.62, "rev-vdW-DF2": -5.66, "r²SCAN+rVV10 with spin–orbit coupling": -5.58}, "above_the_valence_band_eV": {"HSE06": -0.12, "screened hybrid": 0.14, "r²SCAN+rVV10": -0.22, "rev-vdW-DF2": -0.24, "r²SCAN+rVV10 with spin–orbit coupling": -0.31}, "below_the_conduction_band_eV": {"HSE06": 1.61, "screened hybrid": 1.82, "r²SCAN+rVV10": 1.33, "rev-vdW-DF2": 1.33, "r²SCAN+rVV10 with spin–orbit coupling": 1.28}}], "agreement_of_the_methods": "HSE06, r²SCAN+rVV10 and rev-vdW-DF2 agree on the sign of the formation energy from the elements, and span 0.55 eV, or 29% of the largest. HSE06, screened hybrid, r²SCAN+rVV10 and rev-vdW-DF2 agree on its charge at mid-gap. From the vacuum, the 4 functionals' (+1/0) levels span 0.09 eV, or 6% of HSE06's gap.", "states": [{"charge": 1, "method": "HSE06", "net_spin_μB": 1, "structure": "One Pd lies 1.29 Å beyond the sheet's outer plane of atoms, in line with a site of W along the normal, with 3 Se at 2.48 Å and 1 W at 2.81 Å.", "largest_moments_μB": ["Pd 0.21", "W 0.08", "W 0.08", "W 0.08", "W 0.08", "W 0.08", "W 0.08"], "Bader_charges_e": ["Pd +0.07"], "one_electron_levels_in_the_gap_eV": {"HSE06": ["0.33: down, empty, 51% on W, 32% on Se, 17% on Pd"], "r²SCAN+rVV10 with spin–orbit coupling": ["0.01: empty"]}, "charge_correction_eV": 0.73, "nearest_atoms": ["Pd 0.00 0.00 2.96", "Se 0.00 2.11 1.67", "Se 1.83 -1.06 1.67", "Se -1.83 -1.06 1.67", "W 0.00 0.00 0.15"]}, {"charge": 0, "method": "HSE06", "net_spin_μB": 0, "structure": "One Pd lies 1.29 Å beyond the sheet's outer plane of atoms, in line with a site of W along the normal, with 3 Se at 2.46 Å and 1 W at 2.83 Å.", "Bader_charges_e": ["Pd -0.01"], "one_electron_levels_in_the_gap_eV": {"HSE06": ["0.10: filled, 57% on W, 33% on Se, 10% on Pd"], "r²SCAN+rVV10 with spin–orbit coupling": []}, "nearest_atoms": ["Pd 0.00 0.00 2.96", "Se 0.00 2.11 1.69", "Se 1.83 -1.06 1.69", "Se -1.83 -1.06 1.70", "W 0.00 0.00 0.14"]}], "lowest_neutral_shapes_of_the_search": [{"method": "r²SCAN+rVV10, roughly, in the small cell", "above_the_lowest_eV": 0.0, "net_spin_μB": 0, "structure": "One Pd lies 1.24 Å beyond the sheet's outer plane of atoms, in line with a site of W along the normal, with 3 Se at 2.44 Å and 1 W at 2.79 Å."}, {"method": "r²SCAN+rVV10, roughly, in the small cell", "above_the_lowest_eV": 0.47, "net_spin_μB": 0, "structure": "One Pd lies 1.53 Å beyond the sheet's outer plane of atoms, in a hollow, with 3 Se at 2.50 (×2) and 2.52 Å."}, {"method": "r²SCAN+rVV10, roughly, in the small cell", "above_the_lowest_eV": 0.81, "net_spin_μB": 0, "structure": "One Pd lies 2.24 Å beyond the sheet's outer plane of atoms, in line with a site of Se along the normal, with 1 Se at 2.28 Å."}], "run_times": ["r²SCAN+rVV10 single point in our DFT code (48 atoms): 34 s on 4 vCPUs (Intel Xeon).", "r²SCAN+rVV10 rough relaxations of the search, up to eight in turn, in our DFT code, 16 runs (49 atoms): 54 to 2,910 s each on 4 vCPUs (AMD EPYC 9755).", "relaxations with a learned potential, and not DFT (49 atoms): 3 s on one shared H100.", "r²SCAN+rVV10 single point in our DFT code, 4 runs (108 to 109 atoms): 76 to 216 s each on 16 vCPUs (AMD EPYC 9755, Intel Xeon, Intel Xeon 6975P-C).", "r²SCAN+rVV10 relaxation in our DFT code, 7 runs (109 atoms): 119 to 532 s each on 16 vCPUs (AMD EPYC 9755, Intel Xeon 6975P-C, Intel Xeon Platinum 8259CL).", "HSE06 single point in our DFT code (108 atoms): 291 s on 16 vCPUs (AMD EPYC 9755).", "HSE06 relaxation in our DFT code, 3 runs (109 atoms): 13 to 17 s each on one H100.", "HSE06 search for a lower electronic state in our DFT code, 3 runs (109 atoms): 45 to 116 s each on one H100.", "screened hybrid single point in our DFT code (108 atoms): 25 s on one H100.", "screened hybrid single point with a search for a lower electronic state in our DFT code, 3 runs (109 atoms): 49 to 119 s each on one H100.", "rev-vdW-DF2 single point in our DFT code (108 atoms): 64 s on 16 vCPUs (Intel Xeon).", "rev-vdW-DF2 relaxation with a search for a lower electronic state in our DFT code, 3 runs (109 atoms): 108 to 407 s each on 16 vCPUs (AMD EPYC 9755, Intel Xeon 6975P-C).", "r²SCAN+rVV10 search for a lower electronic state in our DFT code, 2 runs (109 atoms): 595 to 800 s each on 16 vCPUs (AMD EPYC 9755).", "r²SCAN+rVV10 spin–orbit single point in our DFT code (108 atoms): 15 s on one H100.", "r²SCAN+rVV10 spin–orbit single point with a search for a lower electronic state in our DFT code, 2 runs (109 atoms): 22 to 57 s each on one H100."]}